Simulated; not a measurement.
{"formula": "BaCu3Ge2", "space_group": "C2/m", "property": "plasma frequency and Fermi velocity", "method": {"name": "r²SCAN", "program": "The DFT code and BoltzTraP2 26.3.1", "known_error": "In our tests on 28 metals, its plasma frequencies missed the measured ones by 13% in the median and were mostly too high, most of all in the magnets Fe and FeSn, at 1.7 and 2.6 times the measured."}, "notes": ["BoltzTraP2 interpolated the bands from 2017 irreducible k-points. The sums over the Fermi surface are at 300 K, without spin–orbit coupling. The plasma frequency is Drude's, unscreened. All electrons are taken to have one mean free path λ, which isn't calculated. Correlations that make electrons heavier are left out."], "structure": {"cell": {"a": 16.015, "b": 4.147, "c": 7.471, "beta": 112.96}, "sites": [["Ba", "4i", 0.1521, 0, 0.0718], ["Cu", "4i", 0.0257, 0, 0.3679], ["Cu", "4i", 0.3085, 0, 0.5404], ["Cu", "4i", 0.4171, 0, 0.3746], ["Ge", "4i", 0.1778, 0, 0.636], ["Ge", "4i", 0.4728, 0, 0.7867]], "relaxed_in": "r²SCAN", "starting_structure": "a calculated one from the Alexandria database"}, "values": {"plasma_frequency_eV": 4.09, "rms_fermi_velocity_1e5_m_per_s": 5.63, "resistivity_times_mean_free_path_1e-16_ohm_m2": 17.4, "lowest_plasma_frequency_eV": 2.32, "highest_plasma_frequency_eV": 5.91, "resistivity_times_mean_free_path_along_best_axis_1e-16_ohm_m2": 8.73, "resistivity_times_mean_free_path_along_worst_axis_1e-16_ohm_m2": 46.9}, "ground_state": {"method": "r²SCAN", "program": "dft", "energy_above_hull_meV_per_atom": 54, "magnetic_order": "none"}, "notes_on_the_results": {"notes": ["The plasma frequency is 5.91 eV along b, 3.14 at 4° from the normal to the bc plane and 2.32 at 4° from c, with a root mean square of 4.09. On their own k-mesh, these sums have 0.38 states per eV and atom at the Fermi level.", "The resistivity times λ is 8.73 × 10⁻¹⁶ Ω m² along b, 27.7 at 6° from the normal to the bc plane and 46.9 at 6° from c, with a harmonic mean of 17.4."]}, "run_times": {"this_property": ["r²SCAN single point with band energies, 9 runs (12 atoms, 200 k-points): from 17 s (bands at 320 k-points) to 41 s (bands at 796 k-points) on 16 vCPUs, summing to 4.2 min.", "BoltzTraP2, band interpolation and Boltzmann transport, 4 runs (12 atoms, 7 bands): from 4 s (112 irreducible k-points) to 20 s (2,017 irreducible k-points) on 4 vCPUs (Intel Xeon), summing to 35 s.", "Together these used 70 vCPU-minutes."]}}